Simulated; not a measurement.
{"title": "First ligand exchange, on 4H-SiC(0001), with one OH on each top Si atom: SiH₃(NiPr₂) binds at O–H and loses NiPr₂ as HNiPr₂", "sort": "first ligand exchange", "process": "Steps of this sort occur in a precursor's half-cycle of atomic layer deposition. These molecules and this surface are one of many combinations that were calculated for comparison, and need not be a working process.", "equation": "O–H* + SiH₃(NiPr₂) → O–SiH₃* + HNiPr₂", "notation": "A star marks what is bound to the surface. NiPr₂ is diisopropylamido.", "surface": "4H-SiC(0001), with one OH on each top Si atom", "molecules": ["SiH₃(NiPr₂), (diisopropylamino)silane (DIPAS)", "HNiPr₂, diisopropylamine"], "series": [{"series": "on several surfaces: SiH₃(NiPr₂) binds at X–H and loses NiPr₂ as HNiPr₂", "what_changes": "the surface", "here": "4H-SiC(0001), with one OH on each top Si atom"}], "method": {"slab": "The slab was cut from the bulk crystal, with 4 bilayers and an H-capped back. The lowest bilayer and its H are held. The best arrangements from annealing with the learned potential PET-MAD-S were at most 0.01 eV lower in DFT. The cell has r²SCAN+rVV10's own lattice constants. The full, ordered layer is an idealised ending. It ends on a hexagonally stacked bilayer, which is one of this polytype's two sorts of terrace. For this record DFT relaxed all but the 36 held atoms of the slab's 132 (Si₄₈C₄₈H₂₄O₁₂), in a periodic cell of 10.65 by 10.65 Å at 120° (0.98 nm²) that is 30 Å high.", "dft": "Plane-wave PAW DFT in our DFT code, with a cutoff of 540 eV (around which the plane waves fade out), the Γ point alone, Gaussian smearing of 0.01 eV and a dipole correction. Each gas is one molecule in a box, at the same cutoff. Structures were converged on r²SCAN+rVV10's own forces, to 0.03 eV/Å unless a doubt says otherwise, by our optimiser, in which a learned potential only chooses the next point. Each energy is then a single point with a search for lower electronic states, magnetic ones included. The values in HSE06-D3(BJ), rev-vdW-DF2, RPBE and ωB97M-V are such single points on r²SCAN+rVV10's structures, and not those methods' own minima or saddles. RPBE has no dispersion term, so can put a state that dispersion binds, as it does a large adsorbed molecule, far too high.", "search": "Paths were searched with the potential PET-MAD (PET-MAD-S 1.6, learned from r²SCAN without spin), with D3(BJ) added. From 3 choices of reacting atoms it relaxed 219 poses with the bonds half made, tried to climb from 35 of them to saddles, and drove the bonds from 20 other starts, and found 41 paths, repeats included. The choices were of these sorts: at an OH bonded to one Si, with that group's own hydrogen; at an OH bonded to one Si, whose proton is passed on by an OH bonded to one Si. A second learned potential made 163 further searches for saddles and relaxed 200 poses of the adsorbed gas. 9 of the lowest paths were then tried in DFT. The record gives one that runs downhill from the gas if there is one, and otherwise the lowest, preferring those without side reactions. Each saddle has a negative curvature in DFT, and was followed down on both sides. A lower path, or another reaction altogether, may exist. Any barrier between the gas and the path's start wasn't searched for in DFT.", "clusters": "A value “on a cluster” is the slab's in ωB97M-V, plus the named method's less ωB97M-V's on C6H21NOSi2, which is cut from each structure around the reacting atoms, with H on its 3 cut bonds. A gas is its own cluster. Those runs are our DFT code's, all-electron and scalar-relativistic, with the functionals in x2c-TZVPPall with added diffuse functions, and with no counterpoise correction. CCSD(T) is on restricted Hartree–Fock orbitals, with a frozen core and frozen natural orbitals, in x2c-TZVPPall, and MP2 adds the step to x2c-QZVPPall with diffuse functions, without extrapolating. Whatever the cluster leaves out, such as most of a molecule's binding by dispersion, stays the hybrid's. As a test of the cut, the change from r²SCAN+rVV10 to ωB97M-V in the barrier differs by 0.05 eV between cluster and slab, or 8% of that value.", "zero_point_terms": "They are harmonic, from the vibrations of 12 atoms at and around the reacting bonds, with all the others held. Each is for r²SCAN+rVV10's own states, and needn't suit a method whose value is between others. None is given for a value whose free molecule isn't wholly among those atoms.", "warnings": "The optimiser's points go through the program's interface for dynamics, which can warn of a trajectory's energy whenever the search jumps to an unrelated structure. A real change of electronic state at a given structure shows against its single point, and is then listed as a doubt."}, "known_errors": ["This sort of step missed our check against measurements. Against 4 measured apparent activation energies, of silanes with silica's OH and of water with Al–CH₃, with zero-point terms added, r²SCAN+rVV10 was off by 0.27 eV on average (31% of their mean size), and too low in 2. On the same structures the error was 0.26 eV (30%) in HSE06-D3(BJ), 0.28 eV (33%) in rev-vdW-DF2, 0.48 eV (56%) in RPBE. Of 5 differences over 0.3 eV between those cases, r²SCAN+rVV10 had the right sign in 3, and was off by 0.45 eV (55%) on average. One reference was measured in supercritical CO₂, and one is our slope through two measured rates. No barrier of a metal precursor, or on a nitride, was checked. As a rough test of energies, one molecule's ligand exchanges in r²SCAN+rVV10 released this share of a whole cycle's measured heat, which includes the film's condensation: 72% for Al₂O₃.", "In 97 random steps of this kind, searched with one potential, a second search with twice the tries found a path more than 0.1 eV lower, or one with no barrier, in 16, where barriers averaged 0.9 eV. Three slower ones hadn't ended, and neither search can find a mechanism that wasn't among its routes.", "On our structures, mostly of non-metals, VASP's single points repeated 133 of r²SCAN+rVV10's barriers to 0.008 eV on average (1% of their mean size), and 159 reaction energies to 0.012 eV (1%). A finer k-mesh moved such values by under 0.01 eV on average (under 1%), and by 0.17 eV at most.", "Energies are electronic ones, extrapolated to no smearing, with no zero-point, thermal or entropy terms and no spin–orbit coupling. They hold for this slab and coverage, and the slab's size wasn't varied for this case."], "doubts": ["Some of these results are doubtful; see the notes after them."], "reacting_bonds": {"site_and_mechanism": "at an OH bonded to one Si, with that group's own hydrogen", "bonds_to_form": ["H114–N140", "Si133–O113"], "bonds_to_break": ["O113–H114"], "bonds_free_to_break_or_stay": ["Si133–N140"]}, "outcome": "One saddle was found on the path.", "values": [{"quantity": "barrier", "definition": "The energy of the saddle less that of the path's start.", "eV": {"r²SCAN+rVV10": 0.62, "CCSD(T) on a cluster": 0.68, "HSE06-D3(BJ)": 0.68, "rev-vdW-DF2": 0.59, "RPBE": 1.23, "ωB97M-V": 0.69}, "agreement": "The slab's 4 methods with dispersion span 0.10 eV, or 16% of r²SCAN+rVV10's value.", "zero_point_term_to_add_eV": {"r²SCAN+rVV10": -0.08}}, {"quantity": "saddle's energy from the gas", "definition": "The energy of the saddle less that of the reactants apart. It's negative where the saddle lies below the gas's level.", "eV": {"r²SCAN+rVV10": 0.1, "CCSD(T) on a cluster": 0.1, "HSE06-D3(BJ)": 0.13, "rev-vdW-DF2": 0.15, "RPBE": 1.57, "ωB97M-V": 0.1}, "agreement": "The slab's 4 methods with dispersion agree on the sign, and span 0.05 eV. RPBE, without dispersion, has the same sign as r²SCAN+rVV10."}, {"quantity": "reverse barrier", "definition": "The energy of the saddle less that of the path's end.", "eV": {"r²SCAN+rVV10": 0.45, "CCSD(T) on a cluster": 0.46, "HSE06-D3(BJ)": 0.5, "rev-vdW-DF2": 0.34, "RPBE": 0.17, "ωB97M-V": 0.48}, "agreement": "The slab's 4 methods with dispersion span 0.16 eV, or 36% of r²SCAN+rVV10's value.", "zero_point_term_to_add_eV": {"r²SCAN+rVV10": -0.18}}, {"quantity": "largest rise", "definition": "Each method's own largest rise from one state to a later one, between the reactants and the products, among the states that it calculated. In r²SCAN+rVV10 it's from the path's start to the saddle.", "eV": {"r²SCAN+rVV10": 0.62, "CCSD(T) on a cluster": 0.68, "HSE06-D3(BJ)": 0.68, "rev-vdW-DF2": 0.59, "RPBE": 1.57, "ωB97M-V": 0.69}, "agreement": "The slab's 4 methods with dispersion span 0.10 eV, or 16% of r²SCAN+rVV10's value.", "zero_point_term_to_add_eV": {"r²SCAN+rVV10": -0.08}}, {"quantity": "adsorption energy", "definition": "The energy of the path's start less that of the reactants apart. It's negative where the gas binds, before it reacts. Only places near the reacting sites were searched.", "eV": {"r²SCAN+rVV10": -0.52, "CCSD(T) on a cluster": -0.58, "HSE06-D3(BJ)": -0.55, "rev-vdW-DF2": -0.44, "RPBE": 0.34, "ωB97M-V": -0.59}, "agreement": "The slab's 4 methods with dispersion agree on the sign, and span 0.15 eV, or 29% of r²SCAN+rVV10's value. RPBE, without dispersion, has the opposite sign to r²SCAN+rVV10."}, {"quantity": "reaction energy", "definition": "The energy of the products apart less that of the reactants apart. It's negative where the step releases energy. The surface after was relaxed from this path's end, and may not be in its lowest form.", "eV": {"r²SCAN+rVV10": -0.6, "CCSD(T) on a cluster": -0.66, "HSE06-D3(BJ)": -0.63, "rev-vdW-DF2": -0.52, "RPBE": -0.32, "ωB97M-V": -0.62}, "agreement": "The slab's 4 methods with dispersion agree on the sign, and span 0.11 eV, or 18% of r²SCAN+rVV10's value. RPBE, without dispersion, has the same sign as r²SCAN+rVV10."}, {"quantity": "reaction energy before anything leaves", "definition": "The energy of the path's end less that of the reactants apart.", "eV": {"r²SCAN+rVV10": -0.35, "CCSD(T) on a cluster": -0.35, "HSE06-D3(BJ)": -0.37, "rev-vdW-DF2": -0.18, "RPBE": 1.4, "ωB97M-V": -0.38}, "agreement": "The slab's 4 methods with dispersion agree on the sign, and span 0.20 eV, or 57% of r²SCAN+rVV10's value. RPBE, without dispersion, has the opposite sign to r²SCAN+rVV10."}, {"quantity": "desorption energy of what leaves", "definition": "The energy of the products apart less that of the path's end. It includes the surface's relaxation afterwards, and no barrier to it was searched for.", "eV": {"r²SCAN+rVV10": -0.25, "CCSD(T) on a cluster": -0.3, "HSE06-D3(BJ)": -0.26, "rev-vdW-DF2": -0.34, "RPBE": -1.72, "ωB97M-V": -0.25}, "agreement": "The slab's 4 methods with dispersion agree on the sign, and span 0.09 eV, or 36% of r²SCAN+rVV10's value. RPBE, without dispersion, has the same sign as r²SCAN+rVV10."}], "rate_constants": {"about": "log₁₀ of rates in s⁻¹ over one saddle at one site, by harmonic transition-state theory. Each takes its method's energies, and r²SCAN+rVV10's quantum vibrations of the atoms that the zero-point terms cover, with those under 50 cm⁻¹ raised to that. The spread is that of the methods with dispersion. It isn't the whole error, since tunnelling, other paths, anharmonic motion and the other atoms' entropy are left out. None is given where a barrier is too low for the theory, or from a molecule that the method binds by under 3kT. They haven't been checked against measurements, and aren't rates of growth or etching.", "tables": [{"of": "From the path's start over the saddle. The molecule can desorb instead, so this doesn't rank gases by how readily they react.", "rates": [{"celsius": 100, "log10_per_second": {"r²SCAN+rVV10": 5.1, "CCSD(T) on a cluster": 4.2, "HSE06-D3(BJ)": 4.3, "rev-vdW-DF2": 5.4, "RPBE": null, "ωB97M-V": 4.1}, "spread_in_decades": 1.3}, {"celsius": 200, "log10_per_second": {"r²SCAN+rVV10": 6.6, "CCSD(T) on a cluster": 5.9, "HSE06-D3(BJ)": 6.0, "rev-vdW-DF2": 6.9, "RPBE": null, "ωB97M-V": 5.9}, "spread_in_decades": 1.0}, {"celsius": 300, "log10_per_second": {"r²SCAN+rVV10": 7.6, "CCSD(T) on a cluster": 7.0, "HSE06-D3(BJ)": 7.1, "rev-vdW-DF2": 7.8, "RPBE": null, "ωB97M-V": 7.0}, "spread_in_decades": 0.8}, {"celsius": 400, "log10_per_second": {"r²SCAN+rVV10": 8.3, "CCSD(T) on a cluster": 7.8, "HSE06-D3(BJ)": 7.9, "rev-vdW-DF2": 8.5, "RPBE": null, "ωB97M-V": 7.8}, "spread_in_decades": 0.7}]}]}, "notes": ["A separate search over sites and conformers found no product of this equation alone that lies more than 0.05 eV below this path's."], "states": {"about": "All of these are r²SCAN+rVV10's, unless a key names another method. An atom's number is its place in the cell, and a bonded neighbour is any atom within about 1.3 times the sum of the covalent radii, which at a saddle can be a mere contact. Energies count from the surface before the step, with any arriving gas far away. An imaginary wavenumber is from DFT's curvature along a direction that the optimiser's model gave, so its size is a lower limit. Stiff vibrations are the harmonic ones above 1300 cm⁻¹, of the atoms around the reacting bonds alone. A slab's gap and edges are those of the whole thin slab at its k-points, surface states and underside included, so they aren't the material's own. Where a molecule has no bound empty level, its LUMO is a state of its box. The dipole is the whole cell's, and is positive where its positive end is on top.", "in_order": [{"state": "the surface before the step", "is": "a minimum", "lengths_Å": {"O113–H114": 0.97}, "stiff_vibrations_per_cm": [3681], "bonded_neighbours_Å": {"O113": "H114 0.97, Si87 1.65", "H114": "O113 0.97"}, "bader_charges_e": {"O113": -1.46, "H114": 0.63}, "gap_eV": {"r²SCAN+rVV10": 2.78, "HSE06-D3(BJ)": 3.37}, "band_edges_from_the_vacuum_eV": {"r²SCAN+rVV10": {"highest_filled": -5.78, "lowest_empty": -3.0}, "HSE06-D3(BJ)": {"highest_filled": -6.28, "lowest_empty": -2.91}}, "dipole_e_Å": -0.86}, {"state": "the arriving gas", "is": "a molecule of SiC₆H₁₇N", "lengths_Å": {"Si133–N140": 1.72}, "stiff_vibrations_per_cm": [1375, 1408, 2146, 2210, 2216, 3000, 3030], "bonded_neighbours_Å": {"Si133": "H135 1.48, H136 1.48, H134 1.49, N140 1.72", "N140": "C138 1.47, C141 1.47, Si133 1.72"}, "bader_charges_e": {"Si133": 2.9, "N140": -1.54}, "homo_lumo_gap_eV": {"r²SCAN+rVV10": 4.97, "HSE06-D3(BJ)": 5.33}}, {"state": "the path's start", "is": "a minimum", "energy_eV": -0.52, "lengths_Å": {"H114–N140": 3.03, "Si133–O113": 3.4, "O113–H114": 0.97, "Si133–N140": 1.72}, "stiff_vibrations_per_cm": [1368, 1399, 2145, 2198, 2248, 3005, 3035, 3703], "bonded_neighbours_Å": {"O113": "H114 0.97, Si87 1.65", "H114": "O113 0.97", "Si133": "H136 1.48, H135 1.49, H134 1.49, N140 1.72", "N140": "C138 1.47, C141 1.48, Si133 1.72"}, "bader_charges_e": {"O113": -1.46, "H114": 0.63, "Si133": 2.9, "N140": -1.53, "sum over the atoms from the gas": 0.02}, "gap_eV": {"r²SCAN+rVV10": 2.37, "HSE06-D3(BJ)": 3.1}, "dipole_e_Å": -0.74}, {"state": "the saddle", "is": "a saddle", "energy_eV": 0.1, "lengths_Å": {"H114–N140": 1.21, "Si133–O113": 2.99, "O113–H114": 1.35, "Si133–N140": 1.82}, "angles_deg": {"O113–H114–N140": 155, "Si133–N140–H114": 97, "H114–O113–Si133": 48, "N140–Si133–O113": 56}, "imaginary_wavenumber_per_cm": 568, "bonded_neighbours_Å": {"O113": "Si87 1.61", "H114": "N140 1.21", "Si133": "H135 1.47, H136 1.47, H134 1.48, N140 1.82", "N140": "H114 1.21, C141 1.52, C138 1.53, Si133 1.82"}, "bader_charges_e": {"O113": -1.54, "H114": 0.57, "Si133": 2.87, "N140": -1.4}, "gap_eV": {"r²SCAN+rVV10": 2.77, "HSE06-D3(BJ)": 3.36}, "dipole_e_Å": -0.15}, {"state": "the path's end", "is": "a minimum", "energy_eV": -0.35, "lengths_Å": {"H114–N140": 1.03, "Si133–O113": 1.77, "O113–H114": 2.34, "Si133–N140": 1.94}, "bonded_neighbours_Å": {"O113": "Si87 1.62, Si133 1.77", "H114": "N140 1.03", "Si133": "H135 1.49, H136 1.50, H134 1.54, O113 1.77, N140 1.94", "N140": "H114 1.03, C141 1.51, C138 1.53, Si133 1.94"}, "bader_charges_e": {"O113": -1.68, "H114": 0.46, "Si133": 3.0, "N140": -1.25}, "gap_eV": {"r²SCAN+rVV10": 2.77, "HSE06-D3(BJ)": 3.36}, "dipole_e_Å": -0.55}, {"state": "the surface after the step", "is": "a minimum", "lengths_Å": {"Si133–O113": 1.62}, "stiff_vibrations_per_cm": [2170, 2227, 2276], "bonded_neighbours_Å": {"O113": "Si133 1.62, Si87 1.62", "Si133": "H134 1.47, H135 1.48, H136 1.49, O113 1.62"}, "bader_charges_e": {"O113": -1.7, "Si133": 2.97}, "gap_eV": {"r²SCAN+rVV10": 2.78, "HSE06-D3(BJ)": 3.37}, "band_edges_from_the_vacuum_eV": {"r²SCAN+rVV10": {"highest_filled": -5.75, "lowest_empty": -2.97}, "HSE06-D3(BJ)": {"highest_filled": -6.23, "lowest_empty": -2.86}}, "dipole_e_Å": -0.84}, {"state": "the leaving gas", "is": "a molecule of C₆H₁₅N", "lengths_Å": {"H114–N140": 1.02}, "stiff_vibrations_per_cm": [1307, 1338, 1347, 1493, 2902, 3012, 3470], "bonded_neighbours_Å": {"H114": "N140 1.02", "N140": "H114 1.02, C141 1.46, C138 1.46"}, "bader_charges_e": {"H114": 0.33, "N140": -1.04}, "homo_lumo_gap_eV": {"r²SCAN+rVV10": 5.03, "HSE06-D3(BJ)": 5.45}}]}, "structures": {"about": "Positions in Å of the reacting groups and the atoms that hold them, with the vacuum along +z. The slab is periodic in its plane, so two bonded atoms may be printed a cell apart. The minima and saddles are r²SCAN+rVV10's.", "the path's start": "Si87 -5.31 9.21 15.27; O113 -5.19 9.15 16.92; H114 -5.98 8.84 17.39; Si133 -4.16 9.64 20.12; H134 -3.38 10.01 21.34; H135 -4.52 10.93 19.46; H136 -3.24 8.86 19.25; C137 -6.62 6.48 19.87; C138 -5.40 7.21 20.42; C139 -5.04 6.69 21.81; N140 -5.55 8.68 20.38; C141 -6.74 9.23 21.06; C142 -6.38 10.19 22.20; C143 -7.67 9.91 20.06; H144 -7.48 6.55 20.55; H145 -6.93 6.89 18.90; H146 -6.40 5.42 19.74; H147 -4.57 6.99 19.74; H148 -5.83 6.91 22.53; H149 -4.12 7.16 22.17; H150 -4.89 5.61 21.80; H151 -7.28 8.39 21.51; H152 -5.86 11.08 21.82; H153 -5.72 9.71 22.93; H154 -7.28 10.53 22.71; H155 -7.18 10.76 19.60; H156 -7.95 9.21 19.27; H157 -8.58 10.26 20.55", "the saddle": "Si87 -5.30 9.21 15.39; O113 -5.15 9.17 16.99; H114 -5.66 9.06 18.24; Si133 -4.08 9.94 19.68; H134 -3.89 10.16 21.13; H135 -4.22 11.25 19.02; H136 -2.98 9.13 19.16; C137 -6.48 6.58 19.59; C138 -5.28 7.51 19.71; C139 -4.59 7.29 21.05; N140 -5.61 8.98 19.44; C141 -6.79 9.54 20.23; C142 -6.72 11.06 20.32; C143 -8.15 9.18 19.64; H144 -7.13 6.65 20.46; H145 -7.05 6.77 18.68; H146 -6.09 5.56 19.55; H147 -4.59 7.26 18.90; H148 -5.20 7.63 21.89; H149 -3.62 7.78 21.12; H150 -4.42 6.22 21.18; H151 -6.69 9.12 21.24; H152 -6.79 11.52 19.34; H153 -5.82 11.43 20.82; H154 -7.57 11.40 20.91; H155 -8.22 9.56 18.62; H156 -8.36 8.12 19.64; H157 -8.91 9.68 20.24", "the path's end": "Si87 -5.32 9.22 15.39; O113 -5.34 9.18 17.00; H114 -7.27 8.92 18.29; Si133 -4.92 9.32 18.72; H134 -4.71 9.46 20.24; H135 -4.40 10.70 18.52; H136 -4.05 8.10 18.67; C137 -8.16 6.82 19.81; C138 -6.77 7.41 19.57; C139 -5.89 7.08 20.76; N140 -6.76 8.89 19.18; C141 -7.42 9.83 20.16; C142 -6.93 11.26 20.00; C143 -8.94 9.81 20.03; H144 -8.54 7.07 20.80; H145 -8.89 7.11 19.06; H146 -8.06 5.73 19.76; H147 -6.35 6.94 18.68; H148 -6.21 7.59 21.67; H149 -4.84 7.30 20.60; H150 -5.99 6.00 20.95; H151 -7.11 9.47 21.15; H152 -7.26 11.68 19.05; H153 -5.85 11.34 20.08; H154 -7.37 11.87 20.80; H155 -9.24 9.94 18.99; H156 -9.41 8.90 20.40; H157 -9.35 10.65 20.60"}, "notes_on_the_results": {"doubts": ["The products apart lie below the path's end, so the surface or the molecule has rearranged, and the desorption energy is no plain binding energy.", "Another proposed path, which might be lower, came to nothing in DFT. The path has a hump, at which no saddle was found.", "At the path's end what is to leave is still bonded to an overfull atom (Si133–N140). No sound way on from there was found, so a higher saddle may follow."]}, "run_times": ["search for the step's paths with the learned potential PET-MAD and D3(BJ) (157 atoms): 10,119 s on 16 vCPUs (AMD EPYC).", "first guesses at the step's saddles with the learned potential PET-MAD and D3(BJ) (157 atoms): 717 s on 16 vCPUs (AMD EPYC).", "searches for saddles and their ends with a learned potential, and not DFT, 3 runs (157 atoms): 38 to 278 s each on one shared H100.", "turning groups about their bonds, with no energies: 4 s on 4 vCPUs (AMD EPYC).", "relaxations with a learned potential, and not DFT, 2 runs (135 to 157 atoms): 25 to 66 s each on one shared H100.", "checks of the proposed structures with the learned potential PET-MAD and D3(BJ), 2 runs (157 atoms): 77 to 263 s each on 8 vCPUs (AMD EPYC).", "r²SCAN+rVV10 relaxation in our DFT code, with the learned potential PET-MAD choosing the steps, 10 runs (132 to 157 atoms): 43 to 227 s each on 16 vCPUs (AMD EPYC, Intel Xeon).", "r²SCAN+rVV10 single point in our DFT code, with a search for lower electronic states, 13 runs (132 to 157 atoms): 43 to 185 s each on 16 vCPUs (AMD EPYC, Intel Xeon).", "r²SCAN+rVV10 relaxation of a molecule in our DFT code, with the learned potential PET-MAD choosing the steps, 3 runs (22 to 25 atoms): 28 to 45 s each on 8 vCPUs (AMD EPYC).", "r²SCAN+rVV10 single point of a molecule in our DFT code, with a search for lower electronic states, 3 runs (22 to 25 atoms): 30 to 52 s each on 8 vCPUs (AMD EPYC).", "r²SCAN+rVV10 search for saddles and their ends in our DFT code, with the learned potential PET-MAD choosing the steps, 2 runs (157 atoms): 2,795 to 5,239 s each on 16 vCPUs (Intel Xeon).", "search for the lowest product with the learned potential PET-MAD and D3(BJ) (157 atoms): 1,337 s on 16 vCPUs (AMD EPYC).", "rev-vdW-DF2 single point of a molecule in our DFT code, with a search for lower electronic states, 2 runs (22 to 25 atoms): 30 to 49 s each on 8 vCPUs (AMD EPYC, Intel Xeon).", "RPBE single point of a molecule in our DFT code, with a search for lower electronic states, 2 runs (22 to 25 atoms): 18 to 41 s each on 8 vCPUs (AMD EPYC, Intel Xeon).", "HSE06-D3(BJ) single point of a molecule in our DFT code, with a search for lower electronic states (25 atoms): 13 s on one H200.", "ωB97M-V single point of a molecule in our DFT code, with a search for lower electronic states (25 atoms): 18 s on one H200.", "HSE06-D3(BJ) single point of a molecule in our DFT code, with a search for lower electronic states (22 atoms): 103 s on 16 vCPUs (Intel Xeon).", "ωB97M-V single point of a molecule in our DFT code, with a search for lower electronic states (22 atoms): 77 s on 16 vCPUs (Intel Xeon).", "rev-vdW-DF2 single point in our DFT code, with a search for lower electronic states (132 atoms): 56 s on 16 vCPUs (Intel Xeon).", "RPBE single point in our DFT code, with a search for lower electronic states (132 atoms): 29 s on 16 vCPUs (AMD EPYC).", "HSE06-D3(BJ) single point in our DFT code, with a search for lower electronic states (132 atoms): 14 s on one H200.", "ωB97M-V single point in our DFT code, with a search for lower electronic states (132 atoms): 25 s on one H200.", "rev-vdW-DF2 single points on 4 structures in our DFT code, with a search for lower electronic states (157 atoms): 202 s on 16 vCPUs (AMD EPYC).", "RPBE single points on 4 structures in our DFT code, with a search for lower electronic states (157 atoms): 77 s on 16 vCPUs (AMD EPYC).", "HSE06-D3(BJ) single points on 4 structures in our DFT code, with a search for lower electronic states (157 atoms): 68 s on one H100.", "ωB97M-V single points on 4 structures in our DFT code, with a search for lower electronic states (157 atoms): 84 s on one H100.", "r²SCAN+rVV10 force constants by finite differences in our DFT code, 5 runs (132 to 157 atoms): 212 to 753 s each on 16 vCPUs (AMD EPYC, Intel Xeon).", "r²SCAN+rVV10 force constants by finite differences in our DFT code, 2 runs (22 to 25 atoms): 354 to 403 s each on 8 vCPUs (AMD EPYC, Intel Xeon).", "single points of a molecule or a capped cluster in HSE06-D3(BJ), ωB97M-V, r²SCAN+rVV10, in a triple-zeta basis, in our DFT code, 7 runs (6 to 31 atoms): 7 to 51 s each on 8 vCPUs (AMD EPYC, AMD EPYC 9755, Intel Xeon).", "CCSD(T) of a molecule or a capped cluster in a triple-zeta basis, with MP2 in a quadruple-zeta one, in our DFT code, 2 runs (6 to 9 atoms): 5 to 27 s each on 8 vCPUs (AMD EPYC, Intel Xeon).", "CCSD(T) of a molecule or a capped cluster in a triple-zeta basis, with MP2 in a quadruple-zeta one, in our DFT code, 2 runs (22 to 25 atoms): 139 to 270 s each on 16 vCPUs (AMD EPYC, Intel Xeon).", "CCSD(T) of a molecule or a capped cluster in a triple-zeta basis, with MP2 in a quadruple-zeta one, in our DFT code, 3 runs (31 atoms): 131 to 337 s each on 32 vCPUs (AMD EPYC, Intel Xeon)."]}